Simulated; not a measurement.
{"formula": "K3Ce2HgS6", "space_group": "C2/m", "property": "electric field gradients and quadrupole couplings", "method": {"name": "r²SCAN+rVV10", "program": "dft", "known_error": "These runs use the DFT code's usual PAW data, as the ground state did."}, "notes": ["The gradients are for atoms at rest. Vzz is the tensor's principal value of largest size. A coupling is the size of eQVzz/h, for the isotope's tabulated quadrupole moment Q (Stone, IAEA, INDC(NDS)-0833, 2021). A site's number counts its element's sites in the structure's order.", "Spin–orbit coupling is left out, which can move the gradients at and beside Ce and Hg. In our tests it moved some heavy elements' by next to nothing, and Bi's in Bi₂Se₃ by over half.", "We haven't compared a gradient at Hg with measurement, so the known error doesn't cover it.", "The gradients are those of the magnetic state, whose order, uneven filling of the orbitals or slight distortion can give a site a gradient or an asymmetry that the structure's symmetry forbids. Where it makes a site's atoms differ, the largest is given. An NQR line leaves out the hyperfine field of that order, which would split it.", "The remaining notes are on the crystal's structure and ground state.", "r²SCAN leaves the 4f electron of trivalent Ce at the Fermi level, which can make an insulator a metal. A partly filled 4f shell has several states in r²SCAN, and a calculation can end in one that is up to 0.1 eV per atom above the lowest.", "r²SCAN+rVV10 can give a metal moments that are too large, or that the real one lacks, and can choose the wrong order."], "caution": "Some of these results are doubtful; see the notes after them.", "values": {"sites": {"K1": {"Vzz_1e21_V_per_m2": 1.73, "asymmetry": 0.36, "isotope": "39K", "quadrupole_coupling_size_MHz": 2.52, "highest_NQR_line_MHz": 1.29}, "K2": {"Vzz_1e21_V_per_m2": -1.81, "asymmetry": 0.06, "isotope": "39K", "quadrupole_coupling_size_MHz": 2.63, "highest_NQR_line_MHz": 1.32}, "Ce": {"Vzz_1e21_V_per_m2": null}, "Hg": {"Vzz_1e21_V_per_m2": -32.0, "asymmetry": 0.22, "Vzz_axis": "towards a neighbouring S", "isotope": "201Hg", "quadrupole_coupling_size_MHz": 300, "highest_NQR_line_MHz": 151}, "S1": {"Vzz_1e21_V_per_m2": 10.6, "asymmetry": 0.04, "isotope": "33S", "quadrupole_coupling_size_MHz": 17.8, "highest_NQR_line_MHz": 8.9}, "S2": {"Vzz_1e21_V_per_m2": -2.15, "asymmetry": 0.97, "isotope": "33S", "quadrupole_coupling_size_MHz": 3.6, "highest_NQR_line_MHz": 2.06}}}, "structure": {"cell": {"a": 6.973, "b": 12.666, "c": 7.568, "beta": 106.57}, "sites": [["K", "2a", 0, 0, 0], ["K", "4g", 0, 0.3426, 0], ["Ce", "4h", 0, 0.1704, 0.5], ["Hg", "2d", 0, 0.5, 0.5], ["S", "4i", 0.2505, 0, 0.689], ["S", "8j", 0.2505, 0.1801, 0.2812]], "relaxed_in": "r²SCAN+rVV10", "starting_structure": "a calculated one from the Alexandria database"}, "ground_state": {"method": "r²SCAN+rVV10", "program": "dft", "energy_above_hull_meV_per_atom": 40, "magnetic_order": "antiferromagnetic", "kind_of_order_is_decided_in_this_method": false}, "notes_on_the_results": {"notes": ["In 10²¹ V/m², Vzz comes out as −7.69 (asymmetry 0.23) at Ce. That isn't given as a value, since the f shell may be partly filled, and this calculation can't be relied on for which of its orbitals are filled.", "At K1, K2, S1 and S2, a coarser mesh of k-points may change the gradient by up to a quarter, or by 0.04 × 10²¹ V/m² where it is small.", "Where the asymmetry is near 1, Vzz's sign and axis say little.", "The remaining notes are on the crystal's structure and ground state.", "The magnetic order is undecided, since the states that were compared may fill their orbitals differently.", "The ground state's Fermi level lies less than 0.1 eV above a gap of about 1.0 eV, with 2 electrons between them for every 24 atoms, and less than 0.1 eV below a gap of about 0.6 eV, with 2 holes between them for every 24 atoms."]}, "run_times": {"this_property": ["r²SCAN+rVV10 single point with electric field gradients (24 atoms, 336 k-points, spin-polarised): 6.8 min on 16 vCPUs (Intel Xeon).", "r²SCAN+rVV10 single point with electric field gradients on a coarser k-mesh as a check (24 atoms, 160 k-points, spin-polarised): 2.3 min on 16 vCPUs (Intel Xeon).", "Together these used 2.4 vCPU-hours."]}}